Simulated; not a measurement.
{"formula": "AgBr", "space_group": "Fm-3m", "property": "the band gap in LAK, TASK, mTASK or HLE17, semilocal stand-ins for a hybrid", "method": {"name": "a meta-GGA made for gaps, starting from the crystal as relaxed in r²SCAN", "program": "VASP 6.6.1", "settings": {"functional": "mTASK"}, "run_in": "mTASK", "in_general": "Each meta-GGA is self-consistent on the ground state's structure and magnetic order, without spin–orbit coupling. In our tests against measured gaps, mean errors for s–p semiconductors and wide-gap insulators were: TASK +0.1 and −0.5 eV, mTASK +0.4 and +0.5, LAK −0.2 and −2.4, HLE17 −0.3 and −1.7, and r²SCAN −0.6 and −2.5. All were low for oxides with empty d shells, and TASK averaged −0.7 in oxides and fluorides. VASP gives the levels, and our own scripts find the band edges. Any check in GPAW calls Libxc through a wrapper of our own for LAK and HLE17, and makes some of its PAW files afresh."}, "structure": {"cell": {"a": 5.785}, "sites": [["Ag", "4a", 0, 0, 0], ["Br", "4b", 0.5, 0.5, 0.5]], "relaxed_in": "r²SCAN", "starting_structure": "a measured one from the Crystallography Open Database"}, "values": {"band_gap_in_mTASK_in_eV": 2.55, "excess_of_the_least_direct_gap_over_the_band_gap_in_mTASK_in_eV": 2.03}, "notes_on_the_results": {"notes": ["Band gap in mTASK, by VASP, on the structure that r²SCAN gave: 2.55 eV, indirect, from L to Γ. The least direct gap is 4.58 eV, at a point near k = (0.1, 0.1, 0). Here k is in the reciprocal axes of the conventional cell.", "Band gap in r²SCAN itself, by our DFT code in the ground state: 1.29 eV, indirect, from L to Γ."]}, "run_times": {"this_calculation": ["VASP, mTASK ground state and band-edge search (2 atoms, 6×6×6 k-mesh): 34 s on 16 vCPUs (AMD EPYC)."]}}